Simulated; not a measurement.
{"formula": "Ba3U4O12", "space_group": "C2/m", "property": "magnetic ground state among collinear orders", "method": {"name": "r²SCAN+U (U = 1 eV on uranium)", "program": "dft", "known_error": "On oxides and halides of Ce and uranium we have tested it on only two measured magnets, which are too few to give its error."}, "notes": ["The moments are spins alone, and a site's is that within a sphere whose radius is about 0.4 of its atom's shortest bond.", "A label such as U2 counts that element's sites, in the structure's order.", "The values with spin–orbit coupling rest on a further run, with no atom moved and the spins started along c. All the others leave it out. A small change in an actinide's spin doesn't show that the coupling matters little.", "The moments on uranium are the spins alone, without the orbital moment, which opposes the spin and is usually as large or larger. The real moments on uranium, and their order, may be quite different, or they may vanish.", "In our tests on UO₂, CeO₂ and CeF₃, the gap in r²SCAN+U was about 1 to 3 eV too narrow (against the measured gaps in Chen and Kaltsoyannis, J. Phys. Chem. C 126, 11426, 2022; Lukens et al., Chemical Science, 2023; and Itoh et al., Journal of Luminescence, 2009).", "With spin–orbit coupling a gap in r²SCAN+U is usually too narrow, so it needn't be nearer the real one than the gap without.", "With a U, an order of the f orbitals can distort a crystal far more than it really does."], "caution": "Some of these results are doubtful; see the notes after them.", "values": {"magnetic_order": "antiferromagnetic", "kind_of_order_is_decided_in_this_method": true, "net_moment_μB_per_formula_unit": 0.0, "site_moments_μB": {"U2": [1.63, -1.63], "U1": [0.93, -0.93], "O3": [0.04, -0.04], "O4": [0.04, -0.04]}, "with_spin_orbit": {"sizes_of_spin_moments_μB": {"U": {"from": 0.87, "to": 1.51}}}, "without_it_on_the_same_k_points": {"sizes_of_spin_moments_μB": {"U": {"from": 0.93, "to": 1.63}}}, "list_of_orders": [{"order": "the ground state's order (spins opposed in all of the U2–U2 pairs at 4.37 Å, all of the U1–U1 pairs at 4.37 Å, none of the U1–U2 pairs at 4.38 Å and none of the U2–U2 pairs at 6.25 Å)", "energy_meV_per_magnetic_atom": -1.2}, {"order": "spins opposed in none of the U2–U2 pairs at 4.37 Å, all of the U1–U1 pairs at 4.37 Å, half of the U1–U2 pairs at 4.38 Å and none of the U2–U2 pairs at 6.25 Å", "energy_meV_per_magnetic_atom": -0.2}, {"order": "spins opposed in all of the U2–U2 pairs at 4.37 Å, all of the U1–U1 pairs at 4.37 Å, half of the U1–U2 pairs at 4.38 Å and all of the U2–U2 pairs at 6.25 Å", "energy_meV_per_magnetic_atom": -0.1}, {"order": "parallel spins", "energy_meV_per_magnetic_atom": 0}, {"order": "spins opposed in all of the U2–U2 pairs at 4.37 Å, all of the U1–U1 pairs at 4.37 Å, all of the U1–U2 pairs at 4.38 Å and none of the U2–U2 pairs at 6.25 Å", "energy_meV_per_magnetic_atom": 0.9}]}, "structure": {"cell": {"a": 12.293, "b": 8.741, "c": 8.76, "beta": 134.49}, "sites": [["Ba", "2a", 0, 0, 0], ["Ba", "2b", 0, 0.5, 0], ["Ba", "2c", 0, 0, 0.5], ["U", "4e", 0.25, 0.25, 0], ["U", "4f", 0.25, 0.25, 0.5], ["O", "4i", 0.2586, 0, 0.5415], ["O", "4i", 0.268, 0, 0.9891], ["O", "8j", 0.009, 0.2146, 0.7467], ["O", "8j", 0.2154, 0.2388, 0.2087]], "relaxed_in": "r²SCAN+U (U = 1 eV on uranium)", "starting_structure": "a calculated one from the Alexandria database"}, "ground_state": {"method": "r²SCAN+U", "program": "dft", "energy_above_hull_meV_per_atom": 46}, "notes_on_the_results": {"notes": ["By their coarse meshes of k-points, the list's energies can be several meV off.", "The crystal's relaxation began in space group Im-3 with 19 atoms in the primitive cell, and didn't keep that symmetry.", "Spins are opposed in all of the U1–U1 pairs at 4.37 Å and in all of the U2–U2 pairs at 4.37 Å. The spins form alternating (010) layers, 4.4 Å apart. The pairs that O bridges at over 140° are U–O–U at 4.38 Å (163 to 165°), 1/3 opposed.", "This is the lowest state found from 19 collinear starts. The list's distances and energies, per U, are from rougher runs with fewer k-points, on the structure relaxed from parallel spins. With the two compared states relaxed and with the full k-points, this state lies 1.3 meV per U below parallel spins. The list leaves out further states, from 0.0 up.", "The electrons with a U may settle in several states, and this is the lowest that a search found in this cell. The orbitals with a U have less symmetry than the starting structure, and the atoms were free to follow. A run that starts from free atoms' orbitals, with high parallel spins, ends instead in a metal. That lies 7 meV per atom above the lowest state that a search of the orbitals finds, with both on a starting guess that a learned potential had relaxed and DFT hadn't.", "The ground state's band edges weren't searched for again with spin–orbit coupling, so its gap with that may be too wide."]}}